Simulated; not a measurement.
{"formula": "FeF2", "space_group": "Pbcn", "property": "infrared spectrum", "method": {"name": "r²SCAN+U (U = 2.5 eV on Fe), from the harmonic vibrations at Γ and the Born charges, with those charges from Berry phases, and with the electronic permittivity in HSE06", "program": "dft", "known_error": "In our tests of r²SCAN on 200 measured infrared and Raman lines of 41 crystals, half of the frequencies were within 1.6% and nine in ten within 7%, soft ones worst, but no intensity was compared with a measurement; none of those tests was on a magnet."}, "notes": ["In our tests HSE06's electronic permittivity was 5% below the measured one in MnO, and 7 to 25% below PBEsol+U's in four oxides.", "By symmetry, the optical modes are 4Ag + 5B1g + 4B2g + 5B3g, seen in Raman spectra alone; 4B1u + 3B2u + 4B3u, seen in infrared spectra alone; and 4Au, seen in neither.", "Only a few kinds of bond are examined in naming a mode's motion, so it may also stretch others.", "The lines are at their harmonic, transverse frequencies, and a negative one is imaginary. Stability away from Γ wasn't calculated. Intensities are areas, averaged over directions and for a mole of the formula as it's written. A relative one has the largest as 100, and is null where symmetry forbids the line. Brackets give the direction of the field that is absorbed. Only the main shares of the kinetic energy are given.", "The remaining notes are on the crystal's structure and ground state.", "In our tests on five chlorides and bromides, the gap in r²SCAN with a U was up to 1.5 eV too narrow. We have tested no fluoride, whose gap may be several eV too narrow.", "r²SCAN+U can choose the wrong magnetic order, or give one to a crystal that really has none."], "caution": "The crystal's structure or ground state is in some doubt; see the notes after the results.", "structure": {"cell": {"a": 4.819, "b": 5.621, "c": 5.411}, "sites": [["Fe", "4c", 0, 0.1556, 0.25], ["F", "8d", 0.2281, 0.1189, 0.5836]], "relaxed_in": "r²SCAN+U (U = 2.5 eV on Fe)", "starting_structure": "a calculated one from the Alexandria database"}, "values": {"infrared_active_lines": 11, "strongest_line_cm-1": null, "as_calculated_for_the_unstable_structure": {"strongest_line_cm-1": 312, "its_intensity_km_per_mol": 220, "total_intensity_km_per_mol": 762, "highest_polar_longitudinal_frequency_cm-1": 525, "lines": [{"frequency_cm-1": -319, "symmetry": "B1u (∥ c)", "relative_intensity": 10, "raman_active": false, "kinetic_energy": "F 98%", "motion": "stretches Fe–F"}, {"frequency_cm-1": -237, "symmetry": "B3g", "relative_intensity": null, "raman_active": true, "kinetic_energy": "F 95%", "motion": "stretches Fe–F"}, {"frequency_cm-1": 98, "symmetry": "B3g", "relative_intensity": null, "raman_active": true, "kinetic_energy": "F 94%"}, {"frequency_cm-1": 116, "symmetry": "B1g", "relative_intensity": null, "raman_active": true, "kinetic_energy": "F 52%, Fe 48%"}, {"frequency_cm-1": 125, "symmetry": "B1u (∥ c)", "relative_intensity": 3, "raman_active": false, "kinetic_energy": "F 89%"}, {"frequency_cm-1": 130, "symmetry": "Ag", "relative_intensity": null, "raman_active": true, "kinetic_energy": "Fe 76%, F 24%"}, {"frequency_cm-1": 154, "symmetry": "B3u (∥ a)", "relative_intensity": 1, "raman_active": false, "kinetic_energy": "F 55%, Fe 45%"}, {"frequency_cm-1": 155, "symmetry": "B3g", "relative_intensity": null, "raman_active": true, "kinetic_energy": "Fe 84%, F 16%"}, {"frequency_cm-1": 167, "symmetry": "Ag", "relative_intensity": null, "raman_active": true, "kinetic_energy": "F 90%"}, {"frequency_cm-1": 169, "symmetry": "B1g", "relative_intensity": null, "raman_active": true, "kinetic_energy": "Fe 57%, F 43%"}, {"frequency_cm-1": 178, "symmetry": "B3u (∥ a)", "relative_intensity": 21, "raman_active": false, "kinetic_energy": "F 60%, Fe 40%"}, {"frequency_cm-1": 180, "symmetry": "B2u (∥ b)", "relative_intensity": 31, "raman_active": false, "kinetic_energy": "F 79%, Fe 21%"}, {"frequency_cm-1": 189, "symmetry": "B1g", "relative_intensity": null, "raman_active": true, "kinetic_energy": "Fe 59%, F 41%"}, {"frequency_cm-1": 199, "symmetry": "Au", "relative_intensity": null, "raman_active": false, "kinetic_energy": "F 93%"}, {"frequency_cm-1": 213, "symmetry": "Au", "relative_intensity": null, "raman_active": false, "kinetic_energy": "Fe 74%, F 26%"}, {"frequency_cm-1": 214, "symmetry": "B2g", "relative_intensity": null, "raman_active": true, "kinetic_energy": "F 60%, Fe 40%"}, {"frequency_cm-1": 255, "symmetry": "B1g", "relative_intensity": null, "raman_active": true, "kinetic_energy": "F 78%, Fe 22%", "motion": "stretches Fe–F"}, {"frequency_cm-1": 256, "symmetry": "Ag", "relative_intensity": null, "raman_active": true, "kinetic_energy": "F 97%", "motion": "stretches Fe–F"}, {"frequency_cm-1": 278, "symmetry": "B3u (∥ a)", "relative_intensity": 28, "raman_active": false, "kinetic_energy": "F 63%, Fe 37%", "motion": "stretches Fe–F"}, {"frequency_cm-1": 280, "symmetry": "B1u (∥ c)", "relative_intensity": 3, "raman_active": false, "kinetic_energy": "Fe 88%"}, {"frequency_cm-1": 284, "symmetry": "B2g", "relative_intensity": null, "raman_active": true, "kinetic_energy": "F 60%, Fe 40%"}, {"frequency_cm-1": 297, "symmetry": "B2g", "relative_intensity": null, "raman_active": true, "kinetic_energy": "F 82%, Fe 18%", "motion": "stretches Fe–F"}, {"frequency_cm-1": 306, "symmetry": "B3g", "relative_intensity": null, "raman_active": true, "kinetic_energy": "Fe 82%, F 18%", "motion": "stretches Fe–F"}, {"frequency_cm-1": 312, "symmetry": "B1u (∥ c)", "relative_intensity": 100, "raman_active": false, "kinetic_energy": "F 61%, Fe 39%", "motion": "stretches Fe–F"}, {"frequency_cm-1": 332, "symmetry": "Au", "relative_intensity": null, "raman_active": false, "kinetic_energy": "F 84%, Fe 16%", "motion": "stretches Fe–F"}, {"frequency_cm-1": 343, "symmetry": "B2u (∥ b)", "relative_intensity": 62, "raman_active": false, "kinetic_energy": "F 84%, Fe 16%", "motion": "stretches Fe–F"}, {"frequency_cm-1": 362, "symmetry": "B3g", "relative_intensity": null, "raman_active": true, "kinetic_energy": "F 77%, Fe 23%", "motion": "stretches Fe–F"}, {"frequency_cm-1": 394, "symmetry": "B3u (∥ a)", "relative_intensity": 67, "raman_active": false, "kinetic_energy": "F 81%, Fe 19%", "motion": "stretches Fe–F"}, {"frequency_cm-1": 398, "symmetry": "Ag", "relative_intensity": null, "raman_active": true, "kinetic_energy": "F 89%", "motion": "stretches Fe–F"}, {"frequency_cm-1": 418, "symmetry": "B2u (∥ b)", "relative_intensity": 20, "raman_active": false, "kinetic_energy": "F 97%", "motion": "stretches Fe–F"}, {"frequency_cm-1": 430, "symmetry": "Au", "relative_intensity": null, "raman_active": false, "kinetic_energy": "F 97%", "motion": "stretches Fe–F"}, {"frequency_cm-1": 431, "symmetry": "B1g", "relative_intensity": null, "raman_active": true, "kinetic_energy": "F 86%", "motion": "stretches Fe–F"}, {"frequency_cm-1": 499, "symmetry": "B2g", "relative_intensity": null, "raman_active": true, "kinetic_energy": "F 98%", "motion": "stretches Fe–F"}]}}, "ground_state": {"method": "r²SCAN+U", "program": "dft", "energy_above_hull_meV_per_atom": 24, "magnetic_order": "antiferromagnetic"}, "notes_on_the_results": {"notes": ["No line or strength counts as a value, since the structure is unstable.", "The Born charges, as means over directions and each element's atoms, are 2.34 for Fe and −1.17 for F. A line's dipole needn't follow from the mean Born charges, since their principal values run from −1.67 to −0.69 for F.", "An imaginary frequency means that in r²SCAN+U the crystal would distort along that vibration. Moving the atoms along the vibration at 319i cm⁻¹ would lower the space group to Pca2_1.", "The remaining notes are on the crystal's structure and ground state.", "The crystal lies 24 meV per atom above another structure of this formula, a measured one (COD 9007536) in space group P4_2/mnm."]}, "run_times": {"this_property": ["r²SCAN+U finite-difference Γ-point phonons with their ground state (12 atoms, 96 k-points, spin-polarised): 9.2 min on 16 vCPUs (Intel Xeon).", "r²SCAN+U single point with Berry-phase polarisation, 10 runs (12 atoms, 180 k-points, spin-polarised): 10 to 64 s each on 16 vCPUs (Intel Xeon), summing to 8.2 min.", "HSE06 single point (12 atoms, 36 k-points, spin-polarised): 76 s on 16 vCPUs (Intel Xeon).", "HSE06 DFPT permittivity and Born charges with their ground state (12 atoms, 36 k-points, spin-polarised): 20 min on 16 vCPUs (Intel Xeon).", "Together these used 10 vCPU-hours."]}}